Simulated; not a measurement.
{"formula": "KPH2S2", "space_group": "C2/c", "property": "lattice thermal conductivity", "of": {"temperature_K": 300}, "method": {"name": "the phonons' Boltzmann equation with three-phonon, four-phonon and isotope scattering, and wave-like tunnelling between branches, on forces from r²SCAN", "program": "The DFT code, phono3py 4.13 and FourPhonon 1.3, with our own scripts for the force constants", "known_error": "In our tests near 300 K, some in PBEsol, crystals that were too anharmonic for this method or had imaginary modes came out at 0.3 to 4 times the measured value."}, "notes": ["The crystal is taken as perfectly ordered, and any mixing of its elements on one kind of site, as in a solid solution, would usually lower the conductivity, and greatly if their masses differ widely.", "Wavevectors q are in the reciprocal axes of the conventional cell.", "The remaining notes are on the crystal's structure and ground state.", "The gap in r²SCAN is typically 20 to 30% too narrow, by our tests."], "caution": "Some of these results are doubtful; see the notes after them.", "values": {"conductivity_W_per_m_K": null}, "structure": {"cell": {"a": 9.005, "b": 8.418, "c": 7.9, "beta": 117.35}, "sites": [["K", "4e", 0, 0.1096, 0.25], ["P", "4e", 0, 0.6623, 0.25], ["H", "8f", 0.0892, 0.4442, 0.9013], ["S", "8f", 0.1629, 0.2153, 0.6949]], "relaxed_in": "r²SCAN", "starting_structure": "a calculated one, made by putting other elements into a structure from the Materials Project or the Crystallography Open Database and relaxing it with the learned potential PET-OMat"}, "ground_state": {"method": "r²SCAN", "program": "dft", "energy_above_hull_meV_per_atom": 0, "magnetic_order": "none"}, "notes_on_the_results": {"notes": ["The conductivity isn't settled, since the calculation gives its phonons a mean width of 29.3% of their frequencies, counting none as over 100%, which is too wide for the method, whose limit is 8%. That width may be the method's error, since the crystal has stiff bonds, with phonons up to 2385 cm⁻¹, and where such bonds swing, as in a molecular ion, this method can overstate four-phonon scattering. Without four-phonon scattering, whose calculated rates are unsure once they are so high, the mean width would be 5.8%. The fitted force constants give no imaginary phonon.", "The solution itself came to 1.15 W/(m K), as a mean over directions. That and the figures below may be far off, and count as no values. In our tests, crystals that were too anharmonic mostly came out at 0.4 to 0.9 times their measured conductivities, but CuI at 4 times. The force constants were fitted to the forces in 118 randomly displaced supercells, with Born charges found by perturbation theory with r²SCAN.", "By direction, the solution came to 0.81 W/(m K) along a, 1.14 along b and 1.20 along c, and its principal values are 0.75, 1.14 and 1.57. The lowest lies 15° from a.", "The heat capacity is 1.24 MJ/(m³ K). In displacements as large as classical thermal motion's, the cubic forces are 20% of the harmonic ones. The strongest bonds set that figure, which says little of a loosely held atom. Over all the modes, most of which carry little heat, the phonons' widths are on average 29.3% of their frequencies, and would be 5.8% without four-phonon scattering. Four-phonon collisions make 48% of the scattering of those that carry the heat.", "Half of the heat is carried by phonons below 27 cm⁻¹, and nine tenths below 83, in a spectrum that reaches 2385 and whose widest gap runs from 1100 to 2374. Half is carried by free paths of over 3.4 nm, in modes that hold 1.3% of the heat capacity. Half is carried by phonons that are faster than 1.5 km/s, and half by those that live longer than 2.2 ps. These medians follow whichever modes still carry the heat, so more scattering can raise them. Those figures are of the mean over directions. In the worst one, half of the heat is carried by modes that hold 0.74% of the heat capacity, and the carriers' velocities have a median component that way of 1.4 km/s, and their lifetimes a median of 2.3 ps. In the best, those are 0.87%, 1.1 km/s and 2.1 ps.", "By frequency, in steps of 20 cm⁻¹ from zero, the shares of the heat are 31, 40, 13, 5, 5, 1 and 1%, with 4% above 140. By branch, counted from the lowest at each wavevector, the first 6 carry 29, 22, 23, 5, 5 and 3%, and the other 30 together 14%.", "These are the 8 modes with the largest shares of the heat on this mesh of 686 wavevectors, each with its number of equivalent wavevectors, its frequency, speed and lifetime, and their joint share: branch 3 at q = (1/7, 0, −1/7), ×2, 26 cm⁻¹, 3.9 km/s, 4.5 ps, 2.6%; branch 3 at q = (0, 1/7, 1/7), ×4, 19 cm⁻¹, 2.5 km/s, 5.8 ps, 2.5%; branch 3 at q = (1/7, 1/7, −1/7), ×4, 29 cm⁻¹, 3.6 km/s, 2.8 ps, 2.4%; branch 3 at q = (1/7, 1/7, 0), ×4, 27 cm⁻¹, 3.5 km/s, 3.1 ps, 2.3%; branch 2 at q = (0, 1/7, 1/7), ×4, 15 cm⁻¹, 2.4 km/s, 6.1 ps, 2.2%; branch 1 at q = (1/7, 0, 0), ×2, 10 cm⁻¹, 1.8 km/s, 17 ps, 2.0%; branch 3 at q = (1/7, 0, 0), ×2, 23 cm⁻¹, 4.0 km/s, 3.2 ps, 1.8%; branch 1 at q = (1/7, 1/7, 0), ×4, 12 cm⁻¹, 1.5 km/s, 12 ps, 1.6%. The modes nearest Γ also stand for the longer waves that the mesh misses, so their shares, and those of the lowest frequencies, depend on the mesh. The four-phonon rates are sampled at random, so the lifetime and share of a mode that is scattered mostly that way can be far off.", "It would be 30% higher without four-phonon scattering, the same with one isotope of each element, and the same by relaxation times, which treat every collision as resisting the flow. Tunnelling between modes gives 81% of it, or 0.93 W/(m K), which is left out of the shares of the heat above. Our own correction for the longest sound waves, which phono3py's mesh samples poorly, gives 3% of the conductivity. In grains of 100 nm, whose walls scatter every phonon, it is 1.14 W/(m K), or 99% as much. That includes 0.93 W/(m K) of tunnelling, which was calculated again with the walls' scattering added to the modes' widths. Of the heat in those grains, tunnelling aside, half is carried below 29 cm⁻¹ and nine tenths below 86, and the lowest three branches carry 72%. With tunnelling, the conductivity within such a grain is 0.78 W/(m K) along a, 1.13 along b and 1.18 along c. Tunnelling isn't calculated again for the mean values without four-phonon scattering and with one isotope of each element, but is held at 0.93 W/(m K).", "By the fitted force constants, the lowest optical mode at Γ is 39 cm⁻¹, moving the atoms mostly along b, with 55% of its kinetic energy on S, 23% on K and 21% on P; and the lowest mode of the waves that double the cell, at the zone-boundary point q = (1, 0, 0), is 15 cm⁻¹, with 53% of its kinetic energy on S and 36% on P. Under 40 cm⁻¹ the fit can be off by tens of cm⁻¹, and can hide a weak instability. A mode can be low because its atoms are heavy, so these shares needn't show which atom is held most loosely.", "At 300 K its phonons are strongly damped. Heat then also shifts their frequencies, which is left out, and can change the value by a third or more. The widths and the four-phonon share may be too high, and the conductivity too low, since the crystal has stiff bonds, with phonons up to 2385 cm⁻¹, and where such bonds swing, as in a molecular ion, this method can overstate four-phonon scattering. Hydrogen's zero-point motion is large, and its effect on the force constants is left out. In our test, r²SCAN gave LiH 1.5 times its measured conductivity, and NaH 3 times a pressed pellet's.", "In its harmonic spectrum, by frozen waves, a mode at Γ or on the zone's boundary is too soft, beside the calculation's noise, to be sure of its frequency or that it's real.", "The remaining notes are on the crystal's structure and ground state.", "The crystal's relaxation moved far from the starting structure."]}, "run_times": {"this_property": ["Drawing of randomly displaced supercells: 2 s on 4 vCPUs (Intel Xeon).", "r²SCAN single point, 92 runs: from 5 s (60 atoms, 4 k-points) to 24 s (60 atoms, 6 k-points) on 16 vCPUs, summing to 17 min.", "r²SCAN single point, 30 runs: from 15 s to 23 s (both of those: 36 atoms, 6 k-points) on 4 vCPUs (Intel Xeon), summing to 10 min.", "r²SCAN DFPT permittivity and Born charges with their ground state (12 atoms, 36 k-points, further k-points of its own for the field's response): 17 s on 16 vCPUs (Intel Xeon).", "phono3py and FourPhonon, phonon Boltzmann transport with three-phonon scattering and randomly sampled four-phonon processes, after a fit of force constants to given forces (12 atoms, 686 three-phonon q-points): 4.9 min on 16 vCPUs (AMD EPYC).", "Together these used 6.6 vCPU-hours."]}}